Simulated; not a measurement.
{"formula": "SrTiGe3", "space_group": "P6_3/mmc", "property": "relaxed structure and formation energy", "method": {"name": "r²SCAN", "program": "dft", "known_error": "On alloys and other crystals with few anions or none in our tests, it missed measured formation enthalpies by 0.05 eV per atom and volumes by 1.5% on average. Its competing phases and elements may have used any of our builds. Put on one zero, their energies agreed within 0.13 meV per atom in nine of ten, but about one magnetic run in fifty ended in another state."}, "notes": ["A learned potential took the relaxation's first steps, and DFT finished it. No distortion of lower symmetry was looked for, except any that an order of spins or orbitals brings, so the crystal may be unstable against one.", "The hull is built from a list of measured and predicted phases of these elements, in the same method. Most of those were relaxed by a learned potential and then loosely by DFT, which in a few left the potential's cell as it was.", "In our tests the cohesive energies of 22 transition metals missed by 0.4 eV per atom on average, and a compound carries its elements' errors in proportion.", "The states at the Fermi level are averaged over about 0.1 eV.", "Our list of phases has no other structure of this formula, so none was compared."], "caution": "Some of these results are doubtful; see the notes after them.", "structure": {"cell": {"a": 6.323, "c": 6.07}, "sites": [["Sr", "2c", "1/3", "2/3", 0.25], ["Ti", "2a", 0, 0, 0], ["Ge", "6h", 0.8019, 0.6038, 0.25]], "relaxed_in": "r²SCAN", "before_relaxation": {"source": "a calculated one from the Alexandria database", "space_group": "P6_3/mmc", "cell": {"a": 6.374, "c": 6.054}, "sites": [["Sr", "2c", "1/3", "2/3", 0.25], ["Ti", "2a", 0, 0, 0], ["Ge", "6h", 0.8032, 0.6064, 0.25]]}}, "values": {"formation_energy_eV_per_atom": -0.532, "energy_above_hull_meV_per_atom": 76, "cohesive_energy_eV_per_atom": 4.16, "band_gap_eV": 0.0, "states_at_fermi_level_per_eV_per_atom": 0.45, "unenhanced_sommerfeld_coefficient_mJ_per_K2_per_mol_of_atoms": 1.05, "density_g_per_cm3": 5.58, "volume_Å3_per_atom": 21.02, "magnetic_order": "ferromagnetic", "kind_of_order_is_decided_in_this_method": false, "net_moment_μB_per_formula_unit": 0.08, "dimensions_of_bonding": 3, "is_polar": false, "nearest_neighbours_Å": {"Ge–Ge": 2.57, "Ti–Ge": 2.65, "Sr–Ge": 3.18}, "neighbours": {"Sr": "12 Ge (6 at 3.18 and 6 at 3.38 Å) [distorted anticuboctahedron]", "Ti": "6 Ge at 2.65 Å and 2 Ti at 3.04 Å", "Ge": "2 Ge at 2.57 Å, 2 Ti at 2.65 Å and 4 Sr (2 at 3.18 and 2 at 3.38 Å)"}, "shortest_distances_of_other_pairs_Å": {"Sr–Ti": 3.95}, "lowest_mixture_of_other_formulas": [{"formula": "SrGe2", "space_group": "P-3m1", "share_of_atoms": 0.6, "formation_energy_eV_per_atom": -0.572, "structure_is_from": "the Materials Project"}, {"formula": "Ti5Ge4", "space_group": "Pnma", "share_of_atoms": 0.36, "formation_energy_eV_per_atom": -0.737, "structure_is_from": "the Materials Project"}, {"formula": "Ge", "share_of_atoms": 0.04}], "energy_above_that_mixture_meV_per_atom": 76}, "notes_on_the_results": {"notes": ["The formation energy is relative to fcc Sr (ferromagnetic in r²SCAN, unlike the real metal; the moments lower that metal by about 8 meV per Sr atom), ω-Ti (lower in r²SCAN than its usual form) and diamond Ge.", "The magnetic order is undecided, since the lowest states are too close to rank with confidence. DFT often gives a metal weak moments that the real one lacks, so this one's may not be real."]}, "run_times": {"relaxation_and_ground_state": ["The learned potential PET-MAD, first guess at the structure, which DFT may not use (10 atoms): 14 s on 4 vCPUs (Intel Xeon).", "r²SCAN single point, 7 runs (10 atoms): from 11 s (6×6×6 k-mesh, light settings) to 49 s (8×8×8 k-mesh, spin-polarised) on 4 vCPUs (AMD EPYC), summing to 2.4 min.", "r²SCAN single point, 5 runs (20 atoms, spin-polarised): from 11 s (108 k-points, light settings) to 49 s (256 k-points) on 16 vCPUs, summing to 1.9 min.", "r²SCAN relaxation (10 atoms, 252 k-points, spin-polarised, 6 steps): 16 s on 16 vCPUs (AMD EPYC).", "r²SCAN single point with band energies (10 atoms, 8×8×8 k-mesh, bands at 120 k-points, spin-polarised): 19 s on 16 vCPUs (AMD EPYC).", "Together these used 50 vCPU-minutes."]}}